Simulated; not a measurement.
{"formula": "Tl2CeBiS4", "space_group": "P2/m", "property": "Bader charges", "method": {"name": "r²SCAN+rVV10, with Bader's analysis of the density", "program": "our DFT code", "known_error": "In our tests on over 100 crystals, our DFT code's and VASP's mean charges of an element differed by 0.01 e in the median, and by about 0.3 e at most, in perchlorates, where our DFT code's match a calculation with all the electrons."}, "notes": ["Sites are numbered by element in the order of the structure's list, and are given only where an element's atoms differ by 0.05 e or more.", "A Bader charge is not an oxidation state: in a salt it's usually smaller, and in an alloy it also counts how the atoms share the space.", "Our own script averages the atoms' charges, and gives any maximum of the density on a bond between two like atoms of a non-metal or metalloid to those atoms.", "The values leave out spin–orbit coupling.", "The remaining notes are on the crystal's structure and ground state.", "r²SCAN leaves the 4f electron of trivalent Ce at the Fermi level, which can make an insulator a metal. A partly filled 4f shell has several states in r²SCAN, and a calculation can end in one that is up to 0.1 eV per atom above the lowest.", "Beside the open 4f shell of trivalent Ce, Eu or Yb, the gap in r²SCAN+rVV10 usually opens at the 4f levels, and was 4 to 8 times too narrow in our tests on five oxides.", "With spin–orbit coupling a gap in r²SCAN+rVV10 is usually too narrow, so it needn't be nearer the real one than the gap without.", "r²SCAN+rVV10 can choose the wrong magnetic order, or give one to a crystal that really has none."], "structure": {"cell": {"a": 7.178, "b": 4.148, "c": 7.753, "beta": 107.99}, "sites": [["Tl", "1a", 0, 0, 0], ["Tl", "1e", 0.5, 0.5, 0], ["Ce", "1f", 0, 0.5, 0.5], ["Bi", "1g", 0.5, 0, 0.5], ["S", "2m", 0.2374, 0, 0.7084], ["S", "2n", 0.2642, 0.5, 0.2901]], "relaxed_in": "r²SCAN+rVV10", "starting_structure": "a calculated one from the Alexandria database"}, "values": {"mean_charges_e": {"Tl": 0.6, "Ce": 1.86, "Bi": 1.35, "S": -1.11}, "charges_of_unlike_sites_e": {"S1": -1.14, "S2": -1.07}, "mean_basin_volumes_Å3": {"Tl": 30.3, "Ce": 20.3, "Bi": 22.3, "S": 29.1}}, "ground_state": {"method": "r²SCAN+rVV10", "program": "our DFT code", "energy_above_hull_meV_per_atom": 2, "magnetic_order": "antiferromagnetic"}, "run_times": {"this_property": ["Our DFT code, r²SCAN+rVV10 single point with Bader charges (16 atoms, 100 k-points, spin-polarised): 39 s on 16 vCPUs (AMD EPYC)."]}}